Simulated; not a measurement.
{"series": "Guests making the same hops into vacancies of amorphous Ru₅₀Ti₅₀, in which only the guest changes", "guest": "Au", "host": "amorphous Ru₅₀Ti₅₀", "what": "One Au atom on a site of Ru or Ti, hopping into a vacancy of that site's element beside it. A real glass needn't diffuse by vacancies, which can close up, above all when it's warm.", "method": "Plane-wave PAW DFT in our DFT code, in neutral cells at the host's own lattice, with a Gaussian smearing of 0.1 eV and no vibrational terms. r²SCAN relaxed the atoms to about 0.025 eV/Å, and ran climbing-image elastic bands to 0.06, at the one k-point (¼, ¼, ¼) and without the program's default test that a top has only one unstable direction. Its energies are single points with a search for lower electronic states, on a shifted 2×2×2 mesh, with a smooth cutoff centred on 510 eV, and are extrapolated to no smearing. PBEsol and RPBE have the same structures, scaled to the host's volume in that functional, with no relaxation or search of their own, so a very low barrier can come out negative. They start from r²SCAN's state, or for a foreign guest from V to Ni afresh, with a moment on it.", "search": "The learned potential PET-MAD-S 1.6 tried 24 random vacancies, each with up to three of its nearest like atoms. 20 stayed open at both ends of a hop with a barrier, and each took its easiest such hop. r²SCAN ran 12 of them for the host's own atom, and these are among those that it confirmed. So they aren't a fair sample of all its sites, and probably favour that atom over a guest. A guest starts from that atom's band. The potential also relaxed three bowed paths for it, and r²SCAN ran the lowest that went another way, if that was about as low. Other neighbours' hops, and the vacancy's way back round the guest, weren't tried.", "definitions": "The substitution energy is that of exchanging a host atom for the guest, with both elements as reservoirs. It and the binding count from any lower state to which the host relaxed once its atom was put back (host_settled_by_eV). A vacancy's formation energy is against its own element too. The binding is positive where the guest makes the vacancy cheaper to form. The barrier is the path's top over its start. The activation over the host's own atom is the guest's barrier, less that atom's on the same hop and less the binding. An element's reference is its crystal, relaxed in each functional: face-centred cubic Au; hexagonal close-packed Ru; hexagonal close-packed Ti. A rate is (kT/h) exp(−barrier/kT), with that prefactor assumed, for a guest that is already at the start. It ignores the hop back, and so is no rate of diffusion. Neighbours lie within 0.45 Å of the sum of the two covalent radii. Charges and volumes are Bader's, and are null where the program warned of unstable basins at or beside the guest, and for Be, whose charges proved erratic. Moments are Hirshfeld's, and in a host that is otherwise no magnet a small one on the cell alone may be an artefact. atoms_near lists those within 3.6 Å of the guest, by their x, y and z from it in Å. band is at the one k-point, and gives each image's distance of the guest from its start in Å, and its energy in eV. Of the other bands, an unfinished one was usually stopped as too high, so its top is no saddle, and one to no well ends under 0.05 eV below its top. band's_warnings are the program's own codes. estimated_change_at_a_relaxed_volume_eV comes from the pressures and the bulk modulus, and isn't included in any value.", "lab_check": "This missed its check. In 14 cases in glasses of metals alone, changes between guests in the main method's mean activation over the host's own atom were set against those in measured activation energies of diffusion (Hahn et al., 1987; Dörner and Mehrer, 1991; Sharma et al., 1994; Faupel et al., 2003). They were off by a mean of 0.28 eV, or 99% of their measured size, and 3 of the 6 over 0.3 eV had the right sign. No barrier, binding, substitution energy or vacancy's energy was checked by itself.", "known_errors": "Sites differ, and one guest's barriers in one host scatter by a median 60% of their mean. A missed path leaves a barrier too high. Twice as many bowed paths from another seed moved 48 barriers by a mean of 0.000 eV (0.0% of their mean size). Going from the one k-point to the mesh moved 1309 barriers of voids and vacancies by a mean of 0.05 eV (5% of their mean size), and a 3×3×3 mesh then moved 16 voids' barriers by a mean of 0.02 eV (1% of their mean size). VASP's r²SCAN, on the same structures, differed from 23 barriers by a mean of 0.005 eV (0.5% of their mean size). The test of a top's order left 13 voids' barriers unchanged, 12 of them in metallic glasses. Three more, in trial cells of nitrides, gave no comparison, as the repeat found a lower start. No larger cell was tried.", "the_host": {"cells": "3 periodic cells with no surface, chosen from four or five for a low energy and no strong Bragg peak, though so small a cell can be partly ordered or demixed. Learned potentials quenched them from the melt (NEP89, under 1 GPa, at about 100 K/ps; PET-MAD-S 1.6 at about 100 and 2000 K/ps). The learned PET-MAD-S 1.6 annealed each briefly and kept whichever of 510 or more local disturbances, swaps of unlike atoms among them, lowered it, and r²SCAN relaxed it to about zero stress. Such a glass can still settle further, and a deposited film can be more porous, less pure or crystalline.", "atoms_in_a_cell": {"Ru": 50, "Ti": 50}, "in_r²SCAN_without_spin": {"density_g_cm3": 8.17, "one_cell's_rough_bulk_modulus_GPa": 200, "states_at_the_Fermi_level_per_eV_and_atom": 0.7, "mean_Bader_charges_e": {"Ru": -1.29, "Ti": 1.29}}}, "over_the_hops": {"on_Ru_sites": {"substitution_energy_eV": {"count": 3, "mean": {"r²SCAN": 0.22, "PBEsol": 0.11, "RPBE": 0.21}, "r²SCAN's_range": [0.05, 0.34], "r²SCAN's_standard_error": 0.09, "methods'_agreement_beyond_0.05_eV": {"on_each_member's_sign": {"agree": 2, "disagree": 0, "too_close_to_tell": 1}, "on_each_pair's_order": {"agree": 3, "disagree": 0}}}, "binding_to_the_vacancy_eV": {"count": 3, "mean": {"r²SCAN": 0.18, "PBEsol": 0.17, "RPBE": 0.17}, "r²SCAN's_range": [0.01, 0.5], "r²SCAN's_standard_error": 0.16, "methods'_agreement_beyond_0.05_eV": {"on_each_member's_sign": {"agree": 1, "disagree": 0, "too_close_to_tell": 2}, "on_each_pair's_order": {"agree": 2, "disagree": 0, "too_close_to_tell": 1}}}, "barrier_eV": {"count": 3, "mean": {"r²SCAN": 0.45, "PBEsol": 0.42, "RPBE": 0.4}, "r²SCAN's_range": [0.19, 0.94], "r²SCAN's_standard_error": 0.25, "methods'_agreement_beyond_0.05_eV": {"on_each_member's_sign": {"agree": 3, "disagree": 0}, "on_each_pair's_order": {"agree": 2, "disagree": 0, "too_close_to_tell": 1}}}, "activation_over_the_host's_own_atom_eV": {"count": 3, "mean": {"r²SCAN": -0.46, "PBEsol": -0.45, "RPBE": -0.44}, "r²SCAN's_range": [-0.27], "r²SCAN's_standard_error": 0.1, "methods'_agreement_beyond_0.05_eV": {"on_each_member's_sign": {"agree": 3, "disagree": 0}, "on_each_pair's_order": {"agree": 2, "disagree": 0, "too_close_to_tell": 1}}}}, "on_Ti_sites": {"substitution_energy_eV": {"count": 1, "mean": {"r²SCAN": 0.97, "PBEsol": 0.85, "RPBE": 0.88}, "methods'_agreement_beyond_0.05_eV": {"on_each_member's_sign": {"agree": 1, "disagree": 0}}}, "binding_to_the_vacancy_eV": {"count": 1, "mean": {"r²SCAN": 0.23, "PBEsol": 0.15, "RPBE": 0.17}, "methods'_agreement_beyond_0.05_eV": {"on_each_member's_sign": {"agree": 1, "disagree": 0}}}, "barrier_eV": {"count": 1, "mean": {"r²SCAN": 0.94, "PBEsol": 0.95, "RPBE": 0.79}, "methods'_agreement_beyond_0.05_eV": {"on_each_member's_sign": {"agree": 1, "disagree": 0}}}, "activation_over_the_host's_own_atom_eV": {"count": 1, "mean": {"PBEsol": -0.14, "RPBE": -0.28}, "methods'_agreement_beyond_0.05_eV": {"on_each_member's_sign": {"agree": 1, "disagree": 0}}}}}, "hops": [{"hop": 1, "cell": 1, "between_sites_of": "Ru", "barrier_eV": {"r²SCAN": 0.94, "PBEsol": 0.97, "RPBE": 0.87}, "end_over_start_eV": {"r²SCAN": 0.69, "PBEsol": 0.75, "RPBE": 0.7}, "substitution_energy_eV": {"r²SCAN": 0.27, "PBEsol": 0.15, "RPBE": 0.23}, "binding_to_the_vacancy_eV": {"r²SCAN": 0.5, "PBEsol": 0.47, "RPBE": 0.43}, "activation_over_the_host's_own_atom_eV": {"r²SCAN": -0.27, "PBEsol": -0.23, "RPBE": -0.24}, "barrier_of_the_host's_own_atom_eV": {"r²SCAN": 0.7, "RPBE": 0.68}, "vacancy's_formation_energy_with_no_guest_eV": {"r²SCAN": 1.43, "PBEsol": 1.34, "RPBE": 1.22}, "barrier_in_VASP_on_the_same_structures_eV": {"r²SCAN": 0.93}, "log10_of_the_hop's_rate_per_s": {"100 °C": {"r²SCAN": 0.2, "PBEsol": -0.2, "RPBE": 1.2, "spread": 1.4}, "400 °C": {"r²SCAN": 6.1, "PBEsol": 5.9, "RPBE": 6.6, "spread": 0.7}}, "in_r²SCAN": {"with_no_vacancy": {"distance_from_the_site_Å": 0.2, "neighbours": {"Ru": {"count": 4, "shortest_Å": 2.64, "mean_Å": 2.88}, "Ti": {"count": 8, "shortest_Å": 2.59, "mean_Å": 2.84}}, "charge_e": -1.5, "volume_Å³": 22.9, "moment_μB": 0.0}, "at_the_start": {"neighbours": {"Ru": {"count": 2, "shortest_Å": 2.7, "mean_Å": 2.76}, "Ti": {"count": 9, "shortest_Å": 2.66, "mean_Å": 2.91}}, "charge_e": -1.72, "volume_Å³": 25.9, "moment_μB": 0.0, "atoms_near": "Ti -2.31 -1.09 -0.73; Ru 1.62 -2.10 -0.50; Ti 0.58 1.55 2.17; Ti -1.71 -0.44 2.14; Ru 2.71 0.50 0.53; Ti -0.75 1.22 -2.47; Ti 0.71 2.79 -0.31; Ti 2.22 0.05 -1.97; Ti -0.07 -1.81 -2.40; Ti -2.31 1.86 0.59; Ti -0.47 -3.19 0.46"}, "at_the_top": {"neighbours": {"Ru": {"count": 4, "shortest_Å": 2.64, "mean_Å": 2.93}, "Ti": {"count": 6, "shortest_Å": 2.58, "mean_Å": 2.89}}, "charge_e": -1.32, "volume_Å³": 24.7, "moment_μB": 0.0, "atoms_near": "Ti -2.22 0.32 1.28; Ti 0.31 2.26 1.26; Ru 1.40 -1.41 -1.73; Ti -2.26 -0.42 -1.58; Ru 2.51 1.20 -0.51; Ti -0.60 -2.71 -0.61; Ru 1.08 -2.39 1.68; Ru 2.26 0.24 2.15; Ti 0.01 -0.59 3.19; Ti 2.99 -1.27 0.40; Ru -1.79 -1.97 1.95; Ti -2.46 2.47 -0.39"}, "moving_most_across_the_top": "the guest", "at_the_end": {"neighbours": {"Ru": {"count": 5, "shortest_Å": 2.65, "mean_Å": 2.81}, "Ti": {"count": 6, "shortest_Å": 2.59, "mean_Å": 2.8}}, "charge_e": -1.32, "volume_Å³": 23.0, "moment_μB": 0.0}, "jump_Å": 1.79, "neighbours_left_behind": 5, "other_atoms_that_moved_over_1_Å": [], "band": [[0.0, 0.0], [0.2, 0.1], [0.5, 0.41], [0.8, 0.74], [1.2, 0.95], [1.6, 0.8], [1.8]], "moved_with_spin": false, "rise_in_the_cell's_pressure_from_start_to_top_GPa": 0.36, "estimated_change_at_a_relaxed_volume_eV": {"barrier": 0.01}}}, {"hop": 2, "cell": 1, "between_sites_of": "Ru", "doubts": ["Some of these results are doubtful; see the notes after them."], "barrier_eV": {"r²SCAN": 0.21, "PBEsol": 0.19, "RPBE": 0.17}, "end_over_start_eV": {"r²SCAN": 0.18, "PBEsol": 0.16, "RPBE": 0.14}, "substitution_energy_eV": {"r²SCAN": 0.34, "PBEsol": 0.23, "RPBE": 0.32}, "binding_to_the_vacancy_eV": {"r²SCAN": 0.01, "PBEsol": 0.01, "RPBE": 0.03}, "activation_over_the_host's_own_atom_eV": {"r²SCAN": -0.54, "PBEsol": -0.51, "RPBE": -0.53}, "barrier_of_the_host's_own_atom_eV": {"r²SCAN": 0.74, "PBEsol": 0.69, "RPBE": 0.67}, "vacancy's_formation_energy_with_no_guest_eV": {"r²SCAN": 1.45, "PBEsol": 1.38, "RPBE": 1.3}, "log10_of_the_hop's_rate_per_s": {"100 °C": {"r²SCAN": 10.0, "PBEsol": 10.3, "RPBE": 10.5, "spread": 0.5}, "400 °C": {"r²SCAN": 11.5, "PBEsol": 11.7, "RPBE": 11.8, "spread": 0.3}}, "in_r²SCAN": {"with_no_vacancy": {"distance_from_the_site_Å": 0.2, "neighbours": {"Ru": {"count": 4, "shortest_Å": 2.66, "mean_Å": 2.86}, "Ti": {"count": 7, "shortest_Å": 2.66, "mean_Å": 2.74}}, "charge_e": -1.47, "volume_Å³": 22.4, "moment_μB": 0.0}, "at_the_start": {"neighbours": {"Ru": {"count": 3, "shortest_Å": 2.77, "mean_Å": 3.02}, "Ti": {"count": 7, "shortest_Å": 2.68, "mean_Å": 2.74}}, "charge_e": -1.65, "volume_Å³": 25.5, "moment_μB": 0.0, "atoms_near": "Ti -2.29 -0.67 1.22; Ti 2.61 0.47 0.37; Ti -1.20 2.27 0.80; Ti 0.84 1.71 -1.96; Ti 0.80 -1.72 1.98; Ti 0.57 -2.45 -1.10; Ru -0.56 -0.52 -2.67; Ti -2.46 0.30 -1.56; Ru -2.00 -2.19 -0.78; Ru 2.18 -0.72 -2.27; Ru 1.92 2.82 0.23; Ti -0.59 0.80 3.35"}, "at_the_top": {"neighbours": {"Ru": {"count": 1, "shortest_Å": 2.89, "mean_Å": 2.89}, "Ti": {"count": 8, "shortest_Å": 2.54, "mean_Å": 2.83}}, "charge_e": -1.67, "volume_Å³": 26.5, "moment_μB": 0.0, "atoms_near": "Ti -1.71 1.87 0.15; Ti 2.50 -0.26 -0.64; Ti 0.53 -2.30 1.29; Ti -2.39 -1.25 0.40; Ti -0.91 0.22 2.69; Ru 1.76 2.22 -0.55; Ti 0.57 1.11 -2.63; Ti 0.68 2.55 1.72; Ti 0.23 -2.68 -1.69; Ti -2.72 -0.25 -2.30; Ru -0.78 -1.06 -3.33"}, "moving_most_across_the_top": "the guest", "at_the_end": {"neighbours": {"Ru": {"count": 1, "shortest_Å": 2.8, "mean_Å": 2.8}, "Ti": {"count": 7, "shortest_Å": 2.56, "mean_Å": 2.75}}, "charge_e": -1.71, "volume_Å³": 26.5, "moment_μB": 0.0}, "jump_Å": 1.34, "neighbours_left_behind": 5, "other_atoms_that_moved_over_1_Å": [], "band": [[0.0, 0.0], [0.2, 0.04], [0.4, 0.11], [0.8, 0.23], [1.0, 0.24], [1.1, 0.24], [1.3, 0.23]], "moved_with_spin": false, "rise_in_the_cell's_pressure_from_start_to_top_GPa": 0.03, "estimated_change_at_a_relaxed_volume_eV": {"barrier": 0.0}}, "notes_on_the_results": {"doubts": ["The end lies under 0.05 eV below the top, on the band or in the single points, so the guest may fall straight back.", "At the end, the guest lies over 1 Å from its place in the hop of the host's own atom."]}}, {"hop": 3, "cell": 2, "between_sites_of": "Ru", "barrier_eV": {"r²SCAN": 0.19, "PBEsol": 0.09, "RPBE": 0.15}, "end_over_start_eV": {"r²SCAN": -0.24, "PBEsol": -0.27, "RPBE": -0.23}, "substitution_energy_eV": {"r²SCAN": 0.05, "PBEsol": -0.04, "RPBE": 0.07}, "binding_to_the_vacancy_eV": {"r²SCAN": 0.04, "PBEsol": 0.05, "RPBE": 0.05}, "activation_over_the_host's_own_atom_eV": {"PBEsol": -0.61, "RPBE": -0.55}, "vacancy's_formation_energy_with_no_guest_eV": {"PBEsol": 1.84, "RPBE": 1.68}, "log10_of_the_hop's_rate_per_s": {"100 °C": {"r²SCAN": 10.4, "PBEsol": 11.6, "RPBE": 10.8, "spread": 1.2}, "400 °C": {"r²SCAN": 11.8, "PBEsol": 12.5, "RPBE": 12.0, "spread": 0.7}}, "in_r²SCAN": {"with_no_vacancy": {"distance_from_the_site_Å": 0.2, "neighbours": {"Ru": {"count": 8, "shortest_Å": 2.67, "mean_Å": 2.85}, "Ti": {"count": 5, "shortest_Å": 2.64, "mean_Å": 2.85}}, "charge_e": -1.03, "volume_Å³": 19.7, "moment_μB": 0.0}, "at_the_start": {"neighbours": {"Ru": {"count": 7, "shortest_Å": 2.64, "mean_Å": 2.86}, "Ti": {"count": 4, "shortest_Å": 2.64, "mean_Å": 2.69}}, "charge_e": -1.04, "volume_Å³": 20.9, "moment_μB": 0.0, "cell's_moment_μB": 0.8, "atoms_near": "Ru -2.52 -0.73 0.23; Ti 0.96 0.29 2.44; Ti 1.79 -1.96 -0.19; Ti 0.71 2.57 0.17; Ru 0.47 1.48 -2.25; Ti -1.64 -0.07 -2.23; Ru -0.60 -2.73 0.02; Ru 2.70 0.77 0.01; Ru -1.51 1.16 2.19; Ru 0.57 -1.53 -2.52; Ru -1.27 -1.49 2.41; Ti 2.55 -0.07 -2.44"}, "at_the_top": {"neighbours": {"Ru": {"count": 6, "shortest_Å": 2.68, "mean_Å": 2.89}, "Ti": {"count": 6, "shortest_Å": 2.55, "mean_Å": 2.93}}, "charge_e": -1.11, "volume_Å³": 22.3, "moment_μB": 0.0, "cell's_moment_μB": 0.3}, "moving_most_across_the_top": "the guest", "at_the_end": {"neighbours": {"Ru": {"count": 6, "shortest_Å": 2.78, "mean_Å": 2.9}, "Ti": {"count": 6, "shortest_Å": 2.59, "mean_Å": 2.81}}, "charge_e": -1.24, "volume_Å³": 22.5, "moment_μB": 0.0}, "jump_Å": 2.37, "neighbours_left_behind": 6, "other_atoms_that_moved_over_1_Å": [], "band": [[0.0, 0.0], [0.1, 0.08], [0.2, 0.03], [0.3, 0.02], [0.8, 0.14], [1.0, 0.17], [1.6, 0.04], [2.1, -0.13], [2.4, -0.19], [2.4, -0.27]], "moved_with_spin": false, "rise_in_the_cell's_pressure_from_start_to_top_GPa": -0.37, "estimated_change_at_a_relaxed_volume_eV": {"barrier": 0.0}}}, {"hop": 4, "cell": 3, "between_sites_of": "Ti", "barrier_eV": {"r²SCAN": 0.94, "PBEsol": 0.95, "RPBE": 0.79}, "end_over_start_eV": {"r²SCAN": 0.25, "PBEsol": 0.22, "RPBE": 0.21}, "substitution_energy_eV": {"r²SCAN": 0.97, "PBEsol": 0.85, "RPBE": 0.88}, "binding_to_the_vacancy_eV": {"r²SCAN": 0.23, "PBEsol": 0.15, "RPBE": 0.17}, "activation_over_the_host's_own_atom_eV": {"PBEsol": -0.14, "RPBE": -0.28}, "vacancy's_formation_energy_with_no_guest_eV": {"r²SCAN": 2.28, "PBEsol": 2.26, "RPBE": 2.06}, "log10_of_the_hop's_rate_per_s": {"100 °C": {"r²SCAN": 0.2, "PBEsol": 0.1, "RPBE": 2.2, "spread": 2.1}, "400 °C": {"r²SCAN": 6.1, "PBEsol": 6.0, "RPBE": 7.2, "spread": 1.2}}, "in_r²SCAN": {"with_no_vacancy": {"distance_from_the_site_Å": 0.2, "neighbours": {"Ru": {"count": 7, "shortest_Å": 2.66, "mean_Å": 2.78}, "Ti": {"count": 5, "shortest_Å": 2.53, "mean_Å": 2.89}}, "volume_Å³": 20.0, "moment_μB": 0.0}, "at_the_start": {"neighbours": {"Ru": {"count": 7, "shortest_Å": 2.63, "mean_Å": 2.79}, "Ti": {"count": 4, "shortest_Å": 2.54, "mean_Å": 2.85}}, "charge_e": -1.01, "volume_Å³": 21.0, "moment_μB": 0.0}, "at_the_top": {"neighbours": {"Ru": {"count": 7, "shortest_Å": 2.63, "mean_Å": 2.91}, "Ti": {"count": 4, "shortest_Å": 2.64, "mean_Å": 2.92}}, "charge_e": -0.82, "volume_Å³": 21.6, "moment_μB": 0.0}, "moving_most_across_the_top": "the guest", "at_the_end": {"neighbours": {"Ru": {"count": 7, "shortest_Å": 2.64, "mean_Å": 2.71}, "Ti": {"count": 4, "shortest_Å": 2.61, "mean_Å": 2.76}}, "charge_e": -0.98, "volume_Å³": 19.3, "moment_μB": 0.0}, "jump_Å": 2.84, "neighbours_left_behind": 6, "other_atoms_that_moved_over_1_Å": [], "band": [[0.0, 0.0], [0.2, 0.11], [0.5, 0.42], [1.0, 0.8], [1.6, 0.95], [2.1, 0.81], [2.5, 0.55], [2.6, 0.37], [2.8, 0.26], [2.8, 0.23]], "moved_with_spin": false, "rise_in_the_cell's_pressure_from_start_to_top_GPa": 0.33, "estimated_change_at_a_relaxed_volume_eV": {"barrier": 0.02}}}], "run_times": ["r²SCAN relaxations and elastic bands in our DFT code, for a hop into a vacancy, 4 runs (99 atoms): 27 to 46 s each on one H200.", "searches for lower electronic states, and single points in r²SCAN, PBEsol and RPBE, in our DFT code, 6 runs (99 to 100 atoms): 41 to 124 s each on one H200.", "a search for paths on the learned potential PET-MAD-S 1.6, 4 runs (99 atoms): 79 to 639 s each on 4 vCPUs (AMD EPYC).", "r²SCAN relaxations and elastic bands in our DFT code, for a hop into a vacancy, 4 runs (99 atoms): 24 to 44 s each on one H100.", "searches for lower electronic states, and single points in r²SCAN, PBEsol and RPBE, in our DFT code, 9 runs (99 to 100 atoms): 39 to 162 s each on one H100.", "r²SCAN relaxations in our DFT code, of a guest on the host's site, 4 runs (100 atoms): 163 to 261 s each on 8 vCPUs (AMD EPYC 9755).", "r²SCAN relaxation of an element's crystal in our DFT code, 3 runs (1 to 2 atoms): 7 to 12 s each on 8 vCPUs (AMD EPYC).", "PBEsol relaxation of an element's crystal in our DFT code, 3 runs (1 to 2 atoms): 7 to 9 s each on 8 vCPUs (AMD EPYC).", "RPBE relaxation of an element's crystal in our DFT code, 3 runs (1 to 2 atoms): 7 to 8 s each on 8 vCPUs (AMD EPYC)."]}